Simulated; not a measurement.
{"formula": "KYCdCl6", "space_group": "P-31c", "property": "electric field gradients and quadrupole couplings", "method": {"name": "r²SCAN+rVV10", "program": "dft", "known_error": "In our tests on 74 crystals, 83 quadrupole couplings of various elements lay typically 10% from the measured ones, and within 25% four times in five, though small ones can be far off."}, "notes": ["The gradients are for atoms at rest. Vzz is the tensor's principal value of largest size. A coupling is the size of eQVzz/h, for the isotope's tabulated quadrupole moment Q (Stone, IAEA, INDC(NDS)-0833, 2021).", "The remaining notes are on the crystal's structure and ground state.", "The gap of a halide in r²SCAN+rVV10 is typically 25 to 35% too narrow, by our tests."], "structure": {"cell": {"a": 6.84, "c": 13.135}, "sites": [["K", "2b", 0, 0, 0], ["Y", "2c", "1/3", "2/3", 0.25], ["Cd", "2d", "2/3", "1/3", 0.25], ["Cl", "12i", -0.0011, 0.3687, 0.1354]], "relaxed_in": "r²SCAN+rVV10", "starting_structure": "a calculated one from the Alexandria database"}, "values": {"sites": {"K": {"Vzz_1e21_V_per_m2": -0.136, "asymmetry": 0.0, "isotope": "39K", "quadrupole_coupling_size_MHz": 0.198, "highest_NQR_line_MHz": 0.099}, "Y": {"Vzz_1e21_V_per_m2": 0.48, "asymmetry": 0.0}, "Cd": {"Vzz_1e21_V_per_m2": 0.107, "asymmetry": 0.0}, "Cl": {"Vzz_1e21_V_per_m2": -5.38, "asymmetry": 0.73, "Vzz_axis": "at 88° to its shortest bond (to Cd)", "isotope": "35Cl", "quadrupole_coupling_size_MHz": 10.6, "highest_NQR_line_MHz": 5.77}}}, "ground_state": {"method": "r²SCAN+rVV10", "program": "dft", "energy_above_hull_meV_per_atom": 24, "magnetic_order": "none"}, "notes_on_the_results": {"notes": ["By Löwdin's projections, Cl's p orbital along the axis of Vzz holds 1.92 electrons, and the two across it 1.84 each on average. These counts move charge from anions to cations, so they compare only between sites with like neighbours, and to about 0.03 electron. In our tests an imbalance of under 0.2 electron followed the gradient poorly."]}, "run_times": {"this_property": ["r²SCAN+rVV10 single point with electric field gradients (18 atoms, 75 k-points): 38 s on 4 vCPUs (Intel Xeon).", "r²SCAN+rVV10 single point (18 atoms, 75 k-points): 45 s on 4 vCPUs (Intel Xeon).", "Together these used 5.5 vCPU-minutes."]}}